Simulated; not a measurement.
{"formula": "Sr3AlHO4", "space_group": "I4/mcm", "property": "surface energy and band edges", "of": {"face": "(1 0 0)", "termination": "Sr, with 2 O at 0.17 Å beneath it as cut"}, "method": {"name": "r²SCAN on a slab, with HSE06 for the band edges that are marked so", "program": "dft", "known_error": "In our tests on ten faces, ionisation energies were on average 0.4 eV off in HSE06 and 0.8 in r²SCAN, and up to 1.1 and 1.7 too low (MgO), and seven faces' affinities 0.3 and 0.4 eV off on average, and up to 0.9 and 1.2; the surface energy is untested."}, "notes": ["The cut breaks 21.3 Sr–O (2.45 to 2.83 Å) and 5.3 Sr–H (2.51 Å) bonds per nm², for the two new faces together.", "The slab is bare and stoichiometric. A learned potential (PET-OMat) chose its cut and starting positions, from which r²SCAN relaxed it, with its middle held. A reconstruction may have been missed.", "The remaining notes are on the crystal's structure and ground state.", "The gap in r²SCAN is typically 20 to 30% too narrow, by our tests."], "structure": {"cell": {"a": 6.735, "c": 11.178}, "sites": [["Sr", "4a", 0, 0, 0.25], ["Sr", "8h", 0.1681, 0.6681, 0], ["Al", "4b", 0, 0.5, 0.25], ["O", "16l", 0.1428, 0.6428, 0.3518], ["H", "4c", 0, 0, 0]], "relaxed_in": "r²SCAN", "starting_structure": "a calculated one from the Open Quantum Materials Database", "slab": {"atoms": 108, "thickness_A": 20.2, "surface_cell": {"a": 6.74, "b": 11.18, "gamma": 90.0}}}, "values": {"surface_energy_J_per_m2": 1.06, "ionisation_energy_eV": 4.16, "electron_affinity_eV": -1.04, "ionisation_energy_hse06_eV": 4.72, "electron_affinity_hse06_eV": -1.33, "tensile_surface_stress_averaged_over_directions_N_per_m": 0.6, "outer_atoms_move_out_from_slab_middle_A": {"Sr": 0.07}}, "ground_state": {"method": "r²SCAN", "program": "dft", "energy_above_hull_meV_per_atom": 0, "magnetic_order": "none"}, "notes_on_the_results": {"notes": ["The slab's lowest empty level lies 1.7 eV below the crystal's conduction band. It isn't counted as a state of the face, since it is bound by under 0.7 eV, if at all, and so probably spreads into the vacuum.", "Another cut of this face gives 1.09 J/m²."]}, "run_times": {"this_property": ["The learned potential PET-OMat, first guess at the structure, which DFT may not use (18 atoms): 12 s on 4 vCPUs (AMD EPYC).", "The learned potential PET-OMat, screening and relaxations of candidate slabs, 3 runs (at most 128 atoms): from 3.0 min (1 face) to 7.7 min (12 faces) on 16 vCPUs (AMD EPYC), summing to 14 min.", "r²SCAN relaxation in a fixed cell, 8 runs (6 k-points, cell with vacuum): from 28 s (54 atoms, 6 steps) to 63 s (108 atoms, 6 steps) on 16 vCPUs, summing to 6.0 min.", "r²SCAN single point, 13 runs: from 10 s (36 atoms, 30 k-points) to 46 s (108 atoms, 6 k-points, cell with vacuum) on 16 vCPUs, summing to 5.5 min.", "r²SCAN single point, 2 runs (18 atoms): 13 s (48 k-points) and 17 s (63 k-points) on 4 vCPUs (AMD EPYC).", "r²SCAN single point with band energies, 4 runs (cell with vacuum): from 69 s (90 atoms, 9 k-points, bands at 17 k-points) to 1.9 min (108 atoms, 6 k-points, bands at 17 k-points) on 16 vCPUs (AMD EPYC), summing to 5.8 min.", "r²SCAN single point with band energies (18 atoms, 3×3×3 k-mesh, bands at 1 k-point): 7 s on 4 vCPUs (AMD EPYC).", "HSE06 single point with band energies (18 atoms, 3×3×3 k-mesh, bands at 1 k-point): 8 s on 16 vCPUs (AMD EPYC).", "HSE06 single point, 4 runs (cell with vacuum): from 52 s (54 atoms, 4 k-points) to 98 s (72 atoms, 4 k-points) on 16 vCPUs (AMD EPYC), summing to 4.9 min.", "Together these used 9.7 vCPU-hours.", "These runs were for 4 cuts of its faces together."]}}